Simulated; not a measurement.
{"formula": "NaV2O5", "space_group": "Pmmn", "property": "the electronic and static permittivities, Born charges and optical vibrations at Γ", "method": {"name": "the dielectric response, starting from the crystal as relaxed in r²SCAN0", "program": "our DFT code", "run_in": "r²SCAN, with PBEsol+U's ε∞", "as_run": ["A magnet's response isn't set up here in r²SCAN0, so the crystal was relaxed again in r²SCAN. Its cell is then 1.5% larger, and its gap on the k-mesh is 0.87 eV."], "in_general": "Perturbation theory gives the electronic permittivity and, except in most magnets, the Born charges. Where it can't take the ground state's functional, another stands in. Harmonic vibrations give the ions' part. Against measurements, r²SCAN's electronic permittivity was typically 5% off (HSE06's 2%), at worst 31% high or 66% low, and the top frequency 3%. Across 120 crystals, r²SCAN's static permittivity was typically 4% off below 20, and 21% above. Our DFT code gives the electrons' response and force constants. A repeat uses VASP. Our own scripts take slopes where runs give only forces or Berry phases, impose symmetry and sum rules, find the modes, and apply Gonze and Lee's formulas."}, "notes": ["A magnet's response isn't set up here in r²SCAN0, so the crystal was relaxed again in r²SCAN. Its cell is then 1.5% larger, and its gap on the k-mesh is 0.87 eV."], "caution": "Some of these results are doubtful; see the notes after them.", "structure": {"origin_choice": 2, "cell": {"a": 3.573, "b": 11.16, "c": 4.797}, "sites": [["Na", "2a", 0.25, 0.25, 0.1355], ["V", "4e", 0.25, 0.5989, 0.3926], ["O", "2b", 0.25, 0.75, 0.5194], ["O", "4e", 0.25, 0.0721, 0.4857], ["O", "4e", 0.25, 0.6164, 0.0643]], "relaxed_in": "r²SCAN0", "starting_structure": "a measured one from the Crystallography Open Database"}, "values": {"electronic_permittivity": "8.36 (in PBEsol+U, on the structure from r²SCAN)", "static_permittivity": 13.2, "refractive_index": "2.891 (in PBEsol+U, on the structure from r²SCAN)", "birefringence": "2.17 (in PBEsol+U, on the structure from r²SCAN)", "lowest_optical_vibration_at_Γ_in_cm⁻¹": "92 (in r²SCAN)", "highest_vibration_at_Γ_without_the_longitudinal_shift_in_cm⁻¹": "1009 (in r²SCAN)", "highest_vibration_at_Γ_with_the_longitudinal_shift_in_cm⁻¹": 1059}, "notes_on_the_results": {"notes": ["Our DFT code calculated the vibrations at Γ and the Born charges in r²SCAN, from the forces and the Berry phases with atoms moved, for the relaxed crystal, in its magnetic order and averaged over that order's domains. Perturbation theory here doesn't take that functional with spin, so the electronic permittivity is PBEsol+U's, on the same structure. HSE06 gave no electronic permittivity. The response to a field didn't converge with the k-points of our usual mesh, and no finer one was run. So PBEsol stood in, with a U of 2.4 eV on V. In our tests PBEsol+U's value was 8 to 34% above HSE06's in seven magnets, so it doesn't compare well with another crystal's in HSE06.", "Electronic permittivity ε∞, with the ions held: 4.97 along a, 16.52 along b and 3.59 along c, with a mean of 8.36. Well below the gap and above the vibrations, the mean gives a refractive index of 2.891, and the birefringence is 2.170.", "Born charges in e, as means over directions: Na +1.03 (principal values +0.62, +1.08 and +1.38), V +3.20 (principal values +1.65, +3.58 and +4.36), O1 +0.32 (principal values −1.05, −0.88 and +2.89), O2 −2.72 (principal values −3.95, −3.78 and −0.44), O3 −1.15 (principal values −2.45, −0.68 and −0.32).", "Static permittivity, with the ions free and the cell held: 9.99 along a, 23.4 along b and 6.27 along c, with a mean of 13.2. Of the 4.86 that the ions add to the mean, 1.29 comes from the vibration at 574 cm⁻¹ (kinetic energy 75% O and 25% V), 0.85 from that at 528 cm⁻¹ (100% O) and 0.79 from that at 513 cm⁻¹ (70% O and 30% V). The lowest vibration that adds 0.1 or more is at 136 cm⁻¹ (87% Na), and adds 0.10. The polar vibrations' mean frequency, weighted by what each adds and taken over inverse squares, is 317 cm⁻¹.", "Optical vibrations at Γ, without the longitudinal shift, run from 92 to 1009 cm⁻¹, and number 45. The lowest one's kinetic energy is 39% V, 39% O and 22% Na, and the highest one's 74% O and 26% V. With the field that a long polar wave brings, the highest frequency in any direction is 1059 cm⁻¹.", "For comparison, the crystal was relaxed again and calculated wholly in PBEsol, with a U of 2.4 eV on V. Its volume there is 1.3% larger. That gives a mean electronic permittivity of 8.28 and no firm static one, with the lowest vibration at 324i cm⁻¹."], "on_the_method": {"caveats": ["Our DFT code calculated the vibrations at Γ and the Born charges in r²SCAN, from the forces and the Berry phases with atoms moved, for the relaxed crystal, in its magnetic order and averaged over that order's domains. Perturbation theory here doesn't take that functional with spin, so the electronic permittivity is PBEsol+U's, on the same structure. HSE06 gave no electronic permittivity. The response to a field didn't converge with the k-points of our usual mesh, and no finer one was run. So PBEsol stood in, with a U of 2.4 eV on V. In our tests PBEsol+U's value was 8 to 34% above HSE06's in seven magnets, so it doesn't compare well with another crystal's in HSE06."]}}, "run_times": {"this_calculation": ["Our DFT code, r²SCAN single point, 3 runs (32 atoms, spin-polarised): from 19 s (24 k-points) to 43 s (96 k-points) on 16 vCPUs (AMD EPYC), summing to 1.7 min.", "Our DFT code, r²SCAN relaxation (32 atoms, 48 k-points, spin-polarised, 6 steps): 3.5 min on 16 vCPUs (Intel Xeon).", "Our DFT code, r²SCAN single point with band energies, 2 runs (32 atoms, 96 k-points, spin-polarised): 56 s (bands at 43 k-points) and 2.5 min (bands at 125 k-points) on 16 vCPUs.", "Our DFT code, r²SCAN finite-difference Γ-point phonons with their ground state (32 atoms, 60 k-points, spin-polarised): 2.1 h on 16 vCPUs (Intel Xeon).", "Our DFT code, r²SCAN single point with Berry-phase polarisation, 53 runs (32 atoms, 168 k-points, spin-polarised): 2.8 to 13 min each on 16 vCPUs, summing to 5.7 h.", "Our DFT code, HSE06 single point (32 atoms, 18 k-points, spin-polarised): 4.9 min on 16 vCPUs (AMD EPYC).", "Our DFT code, HSE06 DFPT permittivity and Born charges with their ground state (32 atoms, 18 k-points, spin-polarised): 84 min on 32 vCPUs (Intel Xeon).", "Our DFT code, PBEsol+U single point (32 atoms, 24 k-points, spin-polarised): 32 s on 4 vCPUs (AMD EPYC).", "Our DFT code, PBEsol+U single point, 3 runs (32 atoms, spin-polarised): from 27 s (108 k-points) to 49 s (96 k-points) on 16 vCPUs, summing to 1.9 min.", "Our DFT code, PBEsol+U single point with band energies, 4 runs (32 atoms, spin-polarised): from 44 s (108 k-points, bands at 114 k-points) to 66 s (96 k-points, bands at 48 k-points) on 16 vCPUs, summing to 3.9 min.", "Our DFT code, PBEsol+U DFPT permittivity and Born charges with their ground state (32 atoms, 60 k-points, 144-point k-mesh for the field's response in a reduced basis, spin-polarised): 8.8 min on 16 vCPUs (AMD EPYC).", "Our DFT code, PBEsol+U relaxation (32 atoms, 48 k-points, spin-polarised, 5 steps): 77 s on 16 vCPUs (AMD EPYC).", "Our DFT code, PBEsol+U DFPT Γ-point phonons, permittivity and Born charges with their ground state (32 atoms, 60 k-points, 576-point k-mesh for the field's response in a reduced basis, spin-polarised): 38 min on 32 vCPUs (Intel Xeon).", "Together these used 197 vCPU-hours."]}}